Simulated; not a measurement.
{"formula": "YSF", "space_group": "P4/nmm", "property": "point defect", "of": {"defect": "N on S's site"}, "method": {"name": "DD-RSH-CAM supercell at one k-point, with the atoms held where r²SCAN left them after a search in PBEsol, and corrected for its size", "program": "VASP 6.6.1, with our DFT code for the band gap and the permittivities, our DFT code for the step to the valence-band top, and pydefect 0.10.1 for the correction", "known_error": "Four deep acceptors' levels were 0.4 to 1.2 eV deeper than measured. Any check of this hybrid's levels against measurement, here or in the notes, used r²SCAN's step from the supercell's highest filled level to the valence-band top. None was repeated with the hybrid's own step, which is used here. That step is calculated in our DFT code, and is taken to be the same in VASP."}, "notes": ["Charges from +3 to −1 were calculated, in a supercell of 48 atoms whose images lie 10.2 Å apart. There, at one mean-value k-point, away from Γ, VASP relaxed 15 defect structures with PBEsol, and then, with r²SCAN, the best at each charge that the defect held. A relaxation stops, often at its first step in the second functional, once it is predicted to gain under 4 meV more in the first or 8 meV in the second, and that gain is counted. One that runs out of steps may have up to 50 meV left. The size correction (after Kumagai and Oba) uses a static permittivity of 14.4 to 16.1 by axis.", "Only the nearest neighbours are listed, so longer bonds may be left out.", "In our tests on seven alkali halides, DD-RSH-CAM's gap was within 0.45 eV of the measured one in five, and 0.8 and 1.3 eV too wide in the two fluorides. So this gap may be too wide, and levels may lie nearer one edge or both than is given.", "The remaining notes are on the crystal's structure and ground state.", "The gap in r²SCAN is typically 20 to 30% too narrow, by our tests."], "caution": "The crystal's structure or ground state is in some doubt; see the notes after the results.", "structure": {"origin_choice": 2, "cell": {"a": 3.777, "c": 6.822}, "sites": [["Y", "2c", 0.25, 0.25, 0.227], ["S", "2c", 0.25, 0.25, 0.6457], ["F", "2a", 0.75, 0.25, 0]], "relaxed_in": "r²SCAN", "starting_structure": "a calculated one from the Materials Project"}, "values": {"host_band_gap_eV": 2.77, "stable_charges": [2, 1, -1], "transition_levels": [{"charges": "+2/+1", "above_valence_band_eV": 1.08, "below_conduction_band_eV": 1.69}, {"charges": "+1/-1", "above_valence_band_eV": 1.3, "below_conduction_band_eV": 1.47}]}, "ground_state": {"method": "r²SCAN", "program": "our DFT code", "energy_above_hull_meV_per_atom": 0, "magnetic_order": "none"}, "notes_on_the_results": {"notes": ["VASP then ran DD-RSH-CAM on four of the defect's structures and on the perfect cell, with the atoms held. Those are the states that were stable in r²SCAN or might become so, and the hybrid hasn't tested any other charge. The valence-band top is the perfect cell's highest level, moved by DD-RSH-CAM's own step from its k-point to the true top, and the gap of 2.8 eV is DD-RSH-CAM's by our DFT code. The step from the perfect cell's highest filled level to the valence-band top is 0.24 eV, by two DD-RSH-CAM runs in our DFT code on r²SCAN's structures: the perfect supercell at its one k-point, and the crystal's own cell on a k-mesh. Having only one k-point shifts that level, usually downwards through the exact exchange, and counting the step from it cancels that error. DD-RSH-CAM's share of exact exchange falls from 100% at short range to 19% at long range, which is the inverse of the crystal's electronic permittivity, and is half way between at 0.3 Å.", "As the Fermi level rises through the gap, the defect's charge goes from +2 to +1, then −1. (+2/+1) lies 1.08 eV above the valence-band top and 1.69 eV below the conduction-band bottom. (+1/−1) lies 1.30 eV above the valence-band top and 1.47 eV below the conduction-band bottom. It takes more than one electron at once (negative U), and there the charge 0 lies 0.46 eV higher.", "Counting from the valence-band top, the study from r²SCAN's energies, in HSE06's gap of 2.3 eV, has (+2/+1) at 0.75 eV; (+1/−1) at 0.89 eV. That puts (+2/+1) 1.53 eV and (+1/−1) 1.39 eV below HSE06's conduction-band bottom. That study's figures are by VASP.", "At a charge of −1, it has 5 Y at 2.16 to 2.75 Å, 4 F at 2.89 to 2.96 Å and 4 S at 3.42 to 3.53 Å, where S had 5 Y at 2.81 to 2.86 Å, 4 F at 3.07 Å and 4 S at 3.33 Å, and one Y atom has moved 0.9 Å towards the defect's site. At a charge of +1, it has 3 S at 1.77 to 3.36 Å, 3 Y at 2.32 to 2.69 Å and 2 F at 3.03 to 3.20 Å, where S had 5 Y at 2.81 to 2.86 Å, 4 F at 3.07 Å and 4 S at 3.33 Å (of which 2 Y are now 3.32 to 3.94 Å away, 1 S is now 3.81 Å away and 2 F are now 3.33 to 3.82 Å away), and lies 1.0 Å off the site. At a charge of +2, with one unpaired electron and 76% of the atoms' spin on one N, it has 3 S at 1.70 to 3.10 Å and 2 Y at 2.39 to 2.48 Å, where S had 5 Y at 2.81 to 2.86 Å, 4 F at 3.07 Å and 4 S at 3.33 Å (of which 3 Y are now 3.38 to 4.25 Å away, 1 S is now 3.86 Å away and 4 F are now 3.31 to 4.06 Å away), and lies 1.3 Å off the site.", "The remaining notes are on the crystal's structure and ground state.", "Only estimates put some other structures of this formula higher, so one may still be lower. They rest partly on a stored DFT result in our DFT code's r²SCAN, and partly on a structure that a learned potential relaxed, and DFT didn't."]}, "run_times": {"this_property": ["Our DFT code, r²SCAN DFPT permittivity and Born charges with their ground state (6 atoms, 150 k-points, further k-points of its own for the field's response): 16 s on 4 vCPUs (AMD EPYC).", "Our DFT code, RPA@r²SCAN dielectric matrix at one q-point with its ground state (6 atoms, 4 k-points, 873 empty bands, 150 eV screening cutoff): 11 s on 4 vCPUs (AMD EPYC).", "Our DFT code, DD-RSH-CAM single point (6 atoms, 108 k-points): 12 s on 16 vCPUs (AMD EPYC).", "Our DFT code, r²SCAN single point (6 atoms, 100 k-points): 4 s on 4 vCPUs (AMD EPYC).", "Our DFT code, HSE06 single point (6 atoms, 108 k-points): 10 s on 16 vCPUs (AMD EPYC).", "Our DFT code, r²SCAN single point with band energies (6 atoms, 216 k-points, bands at 4 k-points): 6 s on 4 vCPUs (AMD EPYC).", "Our DFT code, r²SCAN DFPT Γ-point phonons, permittivity and Born charges with their ground state (6 atoms, 150 k-points, further k-points of its own for the field's response): 30 s on 4 vCPUs (AMD EPYC).", "pydefect, finite-size charge corrections, 28 runs: 2 to 3 s each on 4 vCPUs, summing to 67 s.", "Our DFT code, DD-RSH-CAM single point of the perfect supercell for the step to the valence-band top (48 atoms, 1 k-point): 62 s on 16 vCPUs (Intel Xeon).", "Our DFT code, DD-RSH-CAM single point with band edges for the step to the valence-band top (6 atoms, 196 k-points): 57 s on 16 vCPUs (Intel Xeon).", "Its runs, timed or not, include those on the perfect crystal, and the semilocal search for the defect's structures."]}}